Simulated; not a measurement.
{"formula": "Ba2Au4Ga3Bi", "space_group": "P-4m2", "property": "Bader charges", "method": {"name": "r²SCAN, with Bader's analysis of the density", "program": "our DFT code", "known_error": "In our tests on over 100 crystals, our DFT code's and VASP's mean charges of an element differed by 0.01 e in the median, and by about 0.3 e at most, in perchlorates, where our DFT code's match a calculation with all the electrons."}, "notes": ["Sites are numbered by element in the order of the structure's list, and are given only where an element's atoms differ by 0.05 e or more.", "A Bader charge is not an oxidation state: in a salt it's usually smaller, and in an alloy it also counts how the atoms share the space.", "Our own script averages the atoms' charges, and gives any maximum of the density on a bond between two like atoms of a non-metal or metalloid to those atoms.", "Electrons between the atoms, as in an electride, count as an atom's unless the density has a maximum there.", "The values leave out spin–orbit coupling."], "structure": {"cell": {"a": 4.823, "c": 10.538}, "sites": [["Ba", "2g", 0, 0.5, 0.242], ["Au", "1a", 0, 0, 0], ["Au", "1b", 0.5, 0.5, 0], ["Au", "2g", 0, 0.5, 0.6538], ["Ga", "1c", 0.5, 0.5, 0.5], ["Ga", "2g", 0, 0.5, 0.8964], ["Bi", "1d", 0, 0, 0.5]], "relaxed_in": "r²SCAN", "starting_structure": "a calculated one from the Alexandria database"}, "values": {"mean_charges_e": {"Ba": 1.34, "Au": -0.92, "Ga": 0.33, "Bi": 0.0}, "charges_of_unlike_sites_e": {"Au1": -0.84, "Au2": -0.84, "Au3": -0.99, "Ga1": 0.11, "Ga2": 0.44}, "mean_basin_volumes_Å3": {"Ba": 26.1, "Au": 27.7, "Ga": 18.0, "Bi": 28.3}}, "ground_state": {"method": "r²SCAN", "program": "our DFT code", "energy_above_hull_meV_per_atom": 52, "magnetic_order": "none"}, "run_times": {"this_property": ["Our DFT code, r²SCAN single point with Bader charges (10 atoms, 384 k-points): 39 s on 4 vCPUs (AMD EPYC)."]}}